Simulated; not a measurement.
{"formula": "Ca2In3", "space_group": "Fdd2", "property": "electric field gradients and quadrupole couplings", "method": {"name": "r²SCAN", "program": "dft", "known_error": "In our tests on 74 crystals, 83 quadrupole couplings of various elements lay typically 10% from the measured ones, and within 25% four times in five, though small ones can be far off."}, "notes": ["The gradients are for atoms at rest. Vzz is the tensor's principal value of largest size. A coupling is the size of eQVzz/h, for the isotope's tabulated quadrupole moment Q (Stone, IAEA, INDC(NDS)-0833, 2021). A site's number counts its element's sites in the structure's order.", "Spin–orbit coupling is left out, which can move the gradients at and beside In. In our tests it moved some heavy elements' by next to nothing, and Bi's in Bi₂Se₃ by over half."], "caution": "Some of these results are doubtful; see the notes after them.", "structure": {"cell": {"a": 10.978, "b": 16.061, "c": 6.427}, "sites": [["Ca", "16b", 0.075, 0.1964, 0], ["In", "8a", 0, 0, 0.1678], ["In", "16b", 0.0684, 0.1195, 0.5161]], "relaxed_in": "r²SCAN", "starting_structure": "a guess, made by putting other elements into a known structure and scaling its cell"}, "values": {"sites": {"Ca": {"Vzz_1e21_V_per_m2": -0.25, "asymmetry": 0.29, "isotope": "43Ca", "quadrupole_coupling_size_MHz": 0.25, "highest_NQR_line_MHz": 0.053}, "In1": {"Vzz_1e21_V_per_m2": -4.77, "asymmetry": 0.67, "Vzz_axis": "at 13° to its shortest bond (to In)", "isotope": "115In", "quadrupole_coupling_size_MHz": 89.0, "highest_NQR_line_MHz": 14.3}, "In2": {"Vzz_1e21_V_per_m2": -8.75, "asymmetry": 0.6, "Vzz_axis": "at 71° to its shortest bond (to In)", "isotope": "115In", "quadrupole_coupling_size_MHz": 163, "highest_NQR_line_MHz": 26.4}}}, "ground_state": {"method": "r²SCAN", "program": "dft", "energy_above_hull_meV_per_atom": 60, "magnetic_order": "none"}, "notes_on_the_results": {"notes": ["By Löwdin's projections, In1's p orbital along the axis of Vzz holds 0.77 electrons, and the two across it 0.79 each on average; In2's p orbital along the axis of Vzz holds 0.89 electrons, and the two across it 0.70 each on average. These counts move charge from anions to cations, so they compare only between sites with like neighbours, and to about 0.03 electron. In our tests an imbalance of under 0.2 electron followed the gradient poorly.", "At Ca, a coarser mesh of k-points may change the gradient by up to a quarter, or by 0.04 × 10²¹ V/m² where it is small."]}, "run_times": {"this_property": ["r²SCAN single point with electric field gradients, 2 runs (10 atoms): 27 s (672 k-points) and 41 s (1,440 k-points) on 16 vCPUs (AMD EPYC).", "r²SCAN single point (10 atoms, 300 k-points): 61 s on 4 vCPUs (AMD EPYC).", "Together these used 22 vCPU-minutes."]}}